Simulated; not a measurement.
{"formula": "W3Se2S4", "space_group": "P-6m2", "property": "lattice thermal conductivity", "of": {"temperature_K": 300}, "method": {"name": "harmonic phonons by finite displacements in r²SCAN+rVV10", "program": "Our DFT code for the forces and phonopy 4.13 for the interpolation, with our own scripts for the force constants and sums", "known_error": "In our tests of r²SCAN, 11 of 136 crystals with a measured structure had an imaginary mode, and in 7 crystals whose lowest mode was at 20i to 73i cm⁻¹, VASP's lay within 9 cm⁻¹ of it."}, "notes": ["The values leave out spin–orbit coupling.", "The remaining notes are on the crystal's structure and ground state.", "With spin–orbit coupling a gap in r²SCAN+rVV10 is usually too narrow, so it needn't be nearer the real one than the gap without."], "caution": "Some of these results are doubtful; see the notes after them.", "structure": {"cell": {"a": 3.21, "c": 19.665}, "sites": [["W", "1a", 0, 0, 0], ["W", "2h", "1/3", "2/3", 0.3271], ["Se", "2h", "1/3", "2/3", 0.0864], ["S", "2g", 0, 0, 0.2483], ["S", "2g", 0, 0, 0.4058]], "relaxed_in": "r²SCAN+rVV10", "starting_structure": "a calculated one from the Alexandria database"}, "values": {"conductivity_W_per_m_K": null}, "ground_state": {"method": "r²SCAN+rVV10", "program": "our DFT code", "energy_above_hull_meV_per_atom": 20, "magnetic_order": "none"}, "notes_on_the_results": {"notes": ["No conductivity was calculated, since the Boltzmann equation needs every phonon to be real.", "There are imaginary modes at 1 of the 8 wavevectors that were calculated. The lowest calculated mode is 9i cm⁻¹ at A. It has 69% of its kinetic energy on W, 19% on S and 12% on Se, and moves the atoms mostly perpendicular to c. So the crystal would probably distort at 0 K, unless zero-point motion prevents it. Heat can make such a structure stable, which harmonic phonons can't show.", "The remaining notes are on the crystal's structure and ground state.", "At its size, the gap in r²SCAN+rVV10 is typically 20 to 40% too narrow, by our tests, and can be under half the real one."]}, "run_times": {"this_property": ["Our DFT code, r²SCAN+rVV10 single point (9 atoms, 216 k-points): 38 s on 4 vCPUs (Intel Xeon).", "Our DFT code, r²SCAN+rVV10 single point, 56 runs: from 22 s (9 atoms, 216 k-points) to 3.6 min (54 atoms, 36 k-points) on 16 vCPUs (Intel Xeon), summing to 62 min.", "Our DFT code, r²SCAN DFPT permittivity and Born charges with their ground state (9 atoms, 200 k-points, further k-points of its own for the field's response): 40 s on 16 vCPUs (Intel Xeon).", "phonopy, phonon spectrum and thermal properties from given force constants (9 atoms): 2 s on 4 vCPUs (AMD EPYC).", "phonopy, phonon density of states from given force constants (9 atoms): 2 s on 4 vCPUs (AMD EPYC).", "Together these used 17 vCPU-hours."]}}